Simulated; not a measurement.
{"material": "Mg₂Au on 4H-SiC(000-1)", "family": "contacts to silicon carbide", "design": {"semiconductor": "4H-SiC", "face": "(000-1)", "contact": "Mg2Au"}, "name": "Mg₂Au on 4H-SiC(000-1)", "semiconductor": "4H-SiC", "semiconductor_face": "(000-1)", "contact": "Mg2Au", "contact_structure": "relaxed from COD 1510233", "contact_space_group": "Pnma", "spin": "none, so any magnetic order is left out", "terminating_element": null, "segregated_element": null, "method": "Periodic cells of alternating semiconductor and contact, each with two interfaces and its own orientation of the contact, which takes the strain. The learned potential PET-MAD chose each cell's endings and arrangement. Our DFT code then relaxed all but the semiconductor's middle in r²SCAN (PAW, 480 eV). A barrier joins r²SCAN's Fermi level to the bulk's HSE06 band edges through the electrostatic potential in that middle, with spin–orbit coupling in the valence edge. It is the named face's, and the interface energy is the mean of that face's and the opposite one's. The interface energy is against the bulk semiconductor and the strained contact, whose strain energy is the learned potential's, at the chemical potentials given, which are in the middle of any range that is left free, and against the pure element for any added atoms. That with no reservoir has each cell at the potentials that favour it least, of those that the two crystals allow. A relaxation has settled once its forces are under 0.12 eV/Å and the next step promises under 0.03 eV, or once they are under 0.35 eV/Å and two steps have gained under 0.03 eV.", "check_against_measurements": {"summary": "This method failed its comparison with measurements on such contacts. Against 8 published barriers of cleanly laid or reacted contacts on bare 6H-SiC, it was 0.39 eV off (root mean square), and 0.18 eV too high on average. Seven more, on oxygen-covered 3C-SiC, were 0.71 eV too low. Over all 15, the difference between two contacts was 0.51 eV off, which is worse than the 0.41 eV of predicting none, and had the right sign in only 12 of 23 pairs that differ by 0.2 eV or more. Most compounds, and interface energies, are unchecked. The calculated gaps are 0.11 to 0.14 eV under the measured ones in Hara's thesis (Kyoto University). So these values are this method's, and aren't known to be a real contact's.", "properties": {}}, "notes": ["with one cell, the barrier is that of the arrangement found, and another search could give a different one", "on this polar face the barrier is rough, as the potential's slope in the semiconductor's middle is followed in a straight line to the face", "every interface is clean and at 0 K; the search lets the outer 3 to 4 Å of each crystal mix, which for a reactive metal can take up most or all of the contact, as that may be only 11 Å thick", "the search is short and can miss the lowest arrangement, and the barriers have no image lowering or band bending", "the k-mesh is shifted to leave out the zone's centre, so states at a band's very edge aren't sampled; a negative barrier means that the Fermi level lies in the band, and its size is rough", "VASP supplied the band edges' small steps from the k-mesh to the true extrema, and the spin–orbit shift", "the search could add or remove outer atoms, so the element that meets the contact needn't be the one that usually ends this face"], "electron_barrier_eV": 1.14, "hole_barrier_eV": 1.99, "hse06_band_gap_eV": 3.14, "interface_energy_J_per_m2": 1.62, "interface_energy_with_no_reservoir_J_per_m2": 1.74, "values_are": "means over the cells", "cells_without_a_result": 0, "barrier_standard_error_eV": 0.27, "barrier_standard_error_is": "from the 0.27 eV by which such a contact's cells usually scatter", "chemical_potentials_against_the_elements_eV": {"Si": -0.36, "C": -0.36, "Mg": -0.39, "Au": -0.78}, "cells": [{"contact_face": "(100)", "contact_strains_percent": [3.4, -4.8], "area_angstrom2": 73.7, "formula": "C81Au16Mg35Si81", "electron_barrier_eV": 1.14, "hole_barrier_eV": 1.99, "interface_energy_J_per_m2": 1.62, "rough_electron_barrier_at_the_opposite_face_eV": 1.19, "k_mesh": [4, 4, 1], "largest_force_eV_per_angstrom": 0.084, "relaxation_settled": true, "thickest_mixed_layer_angstrom": 0.0, "contact_atoms": 51, "contact_atoms_over_3.6_angstrom_from_the_semiconductors": 34, "structure_from_the_learned_potential": {"lattice_angstrom": [[9.227, 0.0, 0.0], [4.614, 7.991, 0.0], [-6.153, -3.626, 35.742]], "species": ["Mg", "Mg", "Mg", "Mg", "Mg", "Mg", "Au", "Mg", "Mg", "Mg", "Mg", "Au", "Au", "Au", "Si", "Si", "Si", "Si", "Si", "Si", "Si", "Si", "Si", "C", "C", "C", "C", "C", "C", "C", "C", "C", "Si", "Si", "Si", "Si", "Si", "Si", "Si", "Si", "Si", "C", "C", "C", "C", "C", "C", "C", "C", "C", "Si", "Si", "Si", "Si", "Si", "Si", "Si", "Si", "Si", "C", "C", "C", "C", "C", "C", "C", "C", "C", "Si", "Si", "Si", "Si", "Si", "Si", "Si", "Si", "Si", "C", "C", "C", "C", "C", "C", "C", "C", "C", "Si", "Si", "Si", "Si", "Si", "Si", "Si", "Si", "Si", "C", "C", "C", "C", "C", "C", "C", "C", "C", "Si", "Si", "Si", "Si", "Si", "Si", "Si", "Si", "Si", "C", "C", "C", "C", "C", "C", "C", "C", "C", "Si", "Si", "Si", "Si", "Si", "Si", "Si", "Si", "Si", "C", "C", "C", "C", "C", "C", "C", "C", "C", "Si", "Si", "Si", "Si", "Si", "Si", "Si", "Si", "Si", "C", "C", "C", "C", "C", "C", "C", "C", "C", "Si", "Si", "Si", "Si", "Si", "Si", "Si", "Si", "Si", "C", "C", "C", "C", "C", "C", "C", "C", "C", "Mg", "Mg", "Mg", "Mg", "Mg", "Mg", "Mg", "Mg", "Mg", "Au", "Au", "Au", "Au", "Mg", "Mg", "Mg", "Mg", "Mg", "Mg", "Mg", "Mg", "Au", "Au", "Au", "Au", "Mg", "Mg", "Mg", "Mg", "Mg", "Mg", "Mg", "Mg", "Au", "Au", "Au", "Au"], "cartesian_positions_angstrom": [[8.455, 6.708, -15.418], [13.088, 6.707, -15.414], [8.402, 1.496, -14.27], [3.91, 1.504, -14.275], [10.77, 5.252, -14.104], [6.163, 5.12, -14.075], [1.546, 2.636, -13.071], [6.148, -0.006, -13.107], [6.156, 7.972, -13.018], [3.805, 3.981, -12.722], [8.513, 3.968, -12.718], [6.156, 2.614, -12.633], [8.489, 6.66, -12.628], [13.04, 6.678, -12.628], [1.539, 2.664, -10.53], [7.724, 7.94, -10.434], [4.582, 7.938, -10.433], [7.618, 2.651, -10.406], [4.686, 2.652, -10.406], [12.33, 5.406, -10.4], [9.205, 5.406, -10.4], [10.768, 7.996, -10.393], [6.153, 5.326, -10.304], [9.214, 3.565, -9.876], [3.09, 3.564, -9.875], [1.538, 0.878, -9.874], [7.696, 0.886, -9.774], [4.61, 0.886, -9.775], [10.767, 6.223, -9.763], [7.677, 6.218, -9.676], [6.153, 3.561, -9.676], [4.63, 6.216, -9.675], [1.537, 0.887, -7.926], [9.223, 3.558, -7.922], [3.08, 3.558, -7.922], [4.612, 0.89, -7.877], [7.692, 0.889, -7.876], [10.765, 6.22, -7.869], [7.686, 6.219, -7.814], [6.151, 3.555, -7.813], [4.618, 6.219, -7.814], [9.234, 1.784, -7.291], [10.765, 4.434, -7.29], [3.067, 1.784, -7.292], [6.151, 1.77, -7.248], [9.231, 7.11, -7.244], [12.298, 7.109, -7.245], [7.699, 4.437, -7.236], [4.602, 4.437, -7.235], [6.151, 7.122, -7.233], [6.152, 1.772, -5.348], [7.698, 4.437, -5.342], [9.232, 7.108, -5.347], [9.232, 1.78, -5.369], [10.766, 4.437, -5.368], [12.301, 7.107, -5.347], [3.072, 1.78, -5.37], [4.607, 4.437, -5.341], [6.153, 7.114, -5.341], [7.695, 0.892, -4.727], [9.233, 3.549, -4.727], [10.766, 6.212, -4.726], [1.538, 0.896, -4.727], [3.07, 3.55, -4.728], [4.613, 6.218, -4.721], [4.609, 0.892, -4.726], [6.152, 3.551, -4.722], [7.691, 6.218, -4.721], [7.69, 0.888, -2.832], [9.227, 3.552, -2.832], [10.765, 6.215, -2.832], [1.538, 0.888, -2.832], [3.076, 3.552, -2.832], [4.614, 6.215, -2.832], [4.614, 0.888, -2.832], [6.152, 3.552, -2.832], [7.69, 6.215, -2.832], [0.0, 0.0, -2.209], [1.538, 2.664, -2.209], [3.076, 5.327, -2.209], [3.076, 0.0, -2.209], [4.614, 2.664, -2.209], [6.152, 5.327, -2.209], [6.152, 0.0, -2.209], [7.69, 2.664, -2.209], [9.227, 5.327, -2.209], [0.0, 0.0, -0.315], [1.538, 2.664, -0.315], [3.076, 5.327, -0.315], [3.076, 0.0, -0.315], [4.614, 2.664, -0.315], [6.152, 5.327, -0.315], [6.152, 0.0, -0.315], [7.69, 2.664, -0.315], [9.227, 5.327, -0.315], [7.69, 0.888, 0.315], [9.227, 3.552, 0.315], [10.765, 6.215, 0.315], [1.538, 0.888, 0.315], [3.076, 3.552, 0.315], [4.614, 6.215, 0.315], [4.614, 0.888, 0.315], [6.152, 3.552, 0.315], [7.69, 6.215, 0.315], [7.69, 0.888, 2.203], [9.227, 3.552, 2.203], [10.765, 6.215, 2.203], [1.538, 0.888, 2.203], [3.076, 3.552, 2.203], [4.614, 6.215, 2.203], [4.614, 0.888, 2.203], [6.152, 3.552, 2.203], [7.69, 6.215, 2.203], [6.152, 1.776, 2.826], [7.69, 4.44, 2.826], [9.227, 7.103, 2.826], [9.227, 1.776, 2.826], [10.765, 4.44, 2.826], [12.303, 7.103, 2.826], [3.076, 1.776, 2.826], [4.614, 4.44, 2.826], [6.152, 7.103, 2.826], [6.151, 1.773, 4.72], [7.69, 4.44, 4.719], [9.227, 7.102, 4.719], [9.227, 1.774, 4.724], [10.764, 4.44, 4.719], [12.302, 7.103, 4.719], [3.075, 1.773, 4.72], [4.613, 4.439, 4.717], [6.152, 7.103, 4.719], [7.687, 0.886, 5.36], [9.227, 3.552, 5.358], [10.764, 6.215, 5.355], [1.538, 0.886, 5.36], [3.074, 3.55, 5.349], [4.613, 6.216, 5.35], [4.613, 0.884, 5.357], [6.152, 3.55, 5.349], [7.69, 6.215, 5.356], [3.072, 3.548, 7.225], [6.155, 3.548, 7.225], [4.613, 6.218, 7.228], [10.762, 6.216, 7.238], [7.692, 6.215, 7.238], [4.613, 0.877, 7.24], [9.227, 3.552, 7.243], [1.538, 0.882, 7.246], [7.688, 0.881, 7.246], [4.613, 2.662, 7.845], [3.078, 5.322, 7.849], [6.148, 5.322, 7.848], [9.227, 5.328, 7.88], [1.537, 2.66, 7.87], [7.689, 2.66, 7.87], [10.764, 7.986, 7.885], [3.076, -0.006, 7.886], [-0.001, -0.002, 7.878], [4.615, 2.655, 9.71], [6.147, 5.335, 9.721], [12.309, 5.334, 9.722], [9.229, 5.361, 9.776], [10.748, 2.65, 9.756], [7.709, 2.65, 9.756], [10.752, 7.966, 9.787], [7.705, 7.965, 9.787], [9.229, 0.01, 9.773], [4.614, 0.903, 10.43], [6.15, 3.549, 10.414], [3.079, 3.548, 10.414], [4.614, 6.211, 10.416], [10.793, 6.202, 10.44], [7.663, 6.2, 10.439], [9.228, 3.554, 10.435], [7.693, 0.883, 10.449], [1.537, 0.884, 10.449], [4.614, 4.387, 11.918], [10.75, 4.499, 11.925], [7.705, 4.501, 11.928], [3.093, 1.729, 11.911], [6.136, 1.73, 11.913], [6.138, 7.061, 12.073], [12.319, 7.06, 12.076], [9.227, 1.841, 12.346], [9.232, 7.138, 13.127], [9.232, 4.429, 14.107], [4.625, 5.616, 14.173], [2.306, 0.613, 14.147], [6.926, 0.617, 14.147], [2.582, 3.332, 14.496], [6.65, 3.337, 14.495], [11.32, 6.146, 15.255], [7.153, 6.145, 15.258], [9.232, 1.534, 15.478], [4.618, 1.231, 15.539], [4.617, 4.343, 16.69], [9.232, 4.282, 16.823], [4.62, 7.009, 16.799], [9.234, 6.934, 17.098], [6.888, 2.933, 17.159], [2.35, 2.933, 17.16], [6.957, 0.296, 17.387], [2.28, 0.296, 17.389], [11.536, 5.454, 18.4], [6.929, 5.452, 18.401], [9.231, 1.91, 18.623], [4.619, 1.912, 18.588], [4.622, 7.074, 19.604], [9.235, 7.097, 19.817], [4.619, 4.429, 19.911], [9.233, 4.428, 19.919], [6.96, 0.426, 20.158], [2.286, 0.424, 20.159]]}, "structure_relaxed_in_r2scan": {"lattice_angstrom": [[9.227, 0.0, 0.0], [4.614, 7.991, 0.0], [-6.166, -3.629, 35.608]], "species": ["Mg", "Mg", "Mg", "Mg", "Mg", "Mg", "Au", "Mg", "Mg", "Mg", "Mg", "Au", "Au", "Au", "Si", "Si", "Si", "Si", "Si", "Si", "Si", "Si", "Si", "C", "C", "C", "C", "C", "C", "C", "C", "C", "Si", "Si", "Si", "Si", "Si", "Si", "Si", "Si", "Si", "C", "C", "C", "C", "C", "C", "C", "C", "C", "Si", "Si", "Si", "Si", "Si", "Si", "Si", "Si", "Si", "C", "C", "C", "C", "C", "C", "C", "C", "C", "Si", "Si", "Si", "Si", "Si", "Si", "Si", "Si", "Si", "C", "C", "C", "C", "C", "C", "C", "C", "C", "Si", "Si", "Si", "Si", "Si", "Si", "Si", "Si", "Si", "C", "C", "C", "C", "C", "C", "C", "C", "C", "Si", "Si", "Si", "Si", "Si", "Si", "Si", "Si", "Si", "C", "C", "C", "C", "C", "C", "C", "C", "C", "Si", "Si", "Si", "Si", "Si", "Si", "Si", "Si", "Si", "C", "C", "C", "C", "C", "C", "C", "C", "C", "Si", "Si", "Si", "Si", "Si", "Si", "Si", "Si", "Si", "C", "C", "C", "C", "C", "C", "C", "C", "C", "Si", "Si", "Si", "Si", "Si", "Si", "Si", "Si", "Si", "C", "C", "C", "C", "C", "C", "C", "C", "C", "Mg", "Mg", "Mg", "Mg", "Mg", "Mg", "Mg", "Mg", "Mg", "Au", "Au", "Au", "Au", "Mg", "Mg", "Mg", "Mg", "Mg", "Mg", "Mg", "Mg", "Au", "Au", "Au", "Au", "Mg", "Mg", "Mg", "Mg", "Mg", "Mg", "Mg", "Mg", "Au", "Au", "Au", "Au"], "cartesian_positions_angstrom": [[8.451, 6.712, -15.438], [13.097, 6.704, -15.435], [8.466, 1.466, -14.171], [3.873, 1.468, -14.176], [10.78, 5.288, -14.069], [6.154, 5.226, -13.95], [1.543, 2.656, -13.067], [6.178, 0.02, -13.033], [6.164, 8.01, -12.923], [3.796, 3.981, -12.679], [8.524, 3.992, -12.687], [6.169, 2.661, -12.595], [8.49, 6.692, -12.585], [13.087, 6.674, -12.586], [1.538, 2.668, -10.558], [7.731, 7.934, -10.419], [4.571, 7.935, -10.418], [7.611, 2.644, -10.396], [4.683, 2.644, -10.395], [12.322, 5.398, -10.395], [9.207, 5.4, -10.396], [10.758, 7.984, -10.426], [6.148, 5.316, -10.314], [9.214, 3.555, -9.871], [3.082, 3.555, -9.861], [1.537, 0.877, -9.885], [7.69, 0.882, -9.776], [4.608, 0.882, -9.767], [10.764, 6.215, -9.756], [7.67, 6.206, -9.68], [6.148, 3.559, -9.668], [4.628, 6.209, -9.677], [1.538, 0.884, -7.928], [9.223, 3.552, -7.922], [3.077, 3.552, -7.919], [4.61, 0.885, -7.879], [7.69, 0.885, -7.882], [10.764, 6.214, -7.873], [7.681, 6.212, -7.82], [6.15, 3.555, -7.811], [4.62, 6.213, -7.817], [9.234, 1.778, -7.284], [10.764, 4.431, -7.28], [3.068, 1.778, -7.281], [6.151, 1.767, -7.243], [9.23, 7.104, -7.241], [12.299, 7.105, -7.241], [7.701, 4.432, -7.228], [4.601, 4.433, -7.228], [6.152, 7.119, -7.23], [6.152, 1.77, -5.349], [7.697, 4.435, -5.341], [9.23, 7.105, -5.348], [9.232, 1.778, -5.369], [10.765, 4.434, -5.367], [12.3, 7.105, -5.348], [3.071, 1.778, -5.368], [4.606, 4.436, -5.34], [6.152, 7.113, -5.342], [7.694, 0.89, -4.724], [9.232, 3.548, -4.724], [10.765, 6.211, -4.724], [1.537, 0.894, -4.723], [3.071, 3.548, -4.723], [4.613, 6.216, -4.719], [4.61, 0.89, -4.724], [6.151, 3.55, -4.72], [7.69, 6.215, -4.719], [7.69, 0.888, -2.832], [9.227, 3.552, -2.832], [10.765, 6.215, -2.832], [1.538, 0.888, -2.832], [3.076, 3.552, -2.832], [4.614, 6.215, -2.832], [4.614, 0.888, -2.832], [6.152, 3.552, -2.832], [7.69, 6.215, -2.832], [0.0, 0.0, -2.209], [1.538, 2.664, -2.209], [3.076, 5.327, -2.209], [3.076, 0.0, -2.209], [4.614, 2.664, -2.209], [6.152, 5.327, -2.209], [6.152, 0.0, -2.209], [7.69, 2.664, -2.209], [9.227, 5.327, -2.209], [0.0, 0.0, -0.315], [1.538, 2.664, -0.315], [3.076, 5.327, -0.315], [3.076, 0.0, -0.315], [4.614, 2.664, -0.315], [6.152, 5.327, -0.315], [6.152, 0.0, -0.315], [7.69, 2.664, -0.315], [9.227, 5.327, -0.315], [7.69, 0.888, 0.315], [9.227, 3.552, 0.315], [10.765, 6.215, 0.315], [1.538, 0.888, 0.315], [3.076, 3.552, 0.315], [4.614, 6.215, 0.315], [4.614, 0.888, 0.315], [6.152, 3.552, 0.315], [7.69, 6.215, 0.315], [7.69, 0.888, 2.203], [9.227, 3.552, 2.203], [10.765, 6.215, 2.203], [1.538, 0.888, 2.203], [3.076, 3.552, 2.203], [4.614, 6.215, 2.203], [4.614, 0.888, 2.203], [6.152, 3.552, 2.203], [7.69, 6.215, 2.203], [6.152, 1.776, 2.826], [7.69, 4.44, 2.826], [9.227, 7.103, 2.826], [9.227, 1.776, 2.826], [10.765, 4.44, 2.826], [12.303, 7.103, 2.826], [3.076, 1.776, 2.826], [4.614, 4.44, 2.826], [6.152, 7.103, 2.826], [6.153, 1.77, 4.721], [7.691, 4.437, 4.72], [9.229, 7.101, 4.72], [9.228, 1.773, 4.725], [10.765, 4.437, 4.72], [12.303, 7.102, 4.72], [3.076, 1.771, 4.721], [4.615, 4.437, 4.719], [6.154, 7.101, 4.72], [7.689, 0.884, 5.359], [9.228, 3.55, 5.359], [10.765, 6.212, 5.354], [1.54, 0.883, 5.359], [3.075, 3.547, 5.347], [4.614, 6.215, 5.348], [4.614, 0.882, 5.356], [6.154, 3.546, 5.347], [7.692, 6.213, 5.353], [3.075, 3.545, 7.23], [6.156, 3.545, 7.23], [4.615, 6.215, 7.232], [10.765, 6.212, 7.242], [7.693, 6.212, 7.241], [4.616, 0.876, 7.245], [9.229, 3.548, 7.25], [1.541, 0.88, 7.251], [7.69, 0.88, 7.251], [4.615, 2.662, 7.842], [3.081, 5.318, 7.845], [6.15, 5.319, 7.843], [9.229, 5.326, 7.875], [1.541, 2.658, 7.872], [7.69, 2.657, 7.872], [10.766, 7.982, 7.883], [3.079, -0.009, 7.88], [0.001, -0.004, 7.876], [4.617, 2.651, 9.718], [6.148, 5.327, 9.722], [12.312, 5.327, 9.726], [9.23, 5.353, 9.776], [10.754, 2.646, 9.767], [7.706, 2.645, 9.767], [10.752, 7.958, 9.792], [7.708, 7.959, 9.788], [9.23, 0.0, 9.779], [4.617, 0.904, 10.417], [6.152, 3.544, 10.411], [3.083, 3.543, 10.418], [4.618, 6.206, 10.408], [10.801, 6.189, 10.428], [7.661, 6.191, 10.425], [9.231, 3.547, 10.436], [7.694, 0.876, 10.451], [1.541, 0.877, 10.445], [4.616, 4.378, 11.941], [10.732, 4.514, 11.944], [7.719, 4.51, 11.935], [3.1, 1.683, 11.936], [6.124, 1.685, 11.94], [6.156, 7.046, 12.076], [12.294, 7.045, 12.092], [9.231, 1.835, 12.357], [9.204, 7.102, 13.37], [9.213, 4.4, 14.145], [4.577, 5.644, 14.177], [2.239, 0.604, 14.185], [6.936, 0.588, 14.198], [2.552, 3.333, 14.512], [6.604, 3.34, 14.466], [11.35, 6.112, 15.297], [7.092, 6.111, 15.284], [9.212, 1.636, 15.484], [4.59, 1.326, 15.485], [4.624, 4.391, 16.672], [9.257, 4.376, 16.902], [4.63, 7.071, 16.798], [9.242, 7.04, 17.014], [6.93, 3.022, 17.123], [2.359, 3.02, 17.183], [6.965, 0.378, 17.326], [2.284, 0.376, 17.329], [11.564, 5.558, 18.401], [6.88, 5.545, 18.388], [9.231, 1.89, 18.59], [4.63, 1.926, 18.509], [4.604, 7.095, 19.72], [9.216, 7.1, 19.728], [4.606, 4.423, 19.89], [9.206, 4.44, 19.891], [6.913, 0.409, 20.143], [2.278, 0.419, 20.133]]}}], "notes_on_the_results": {"notes": ["the search could add or remove atoms at the chemical potentials given, as if from a reservoir, and the interface energy includes what that gained; had the two crystals been their only source, with pure elements left over, the same cells would give 1.74 J/m², or less if those elements reacted in turn"]}, "run_times": ["structure search with the learned potential PET-MAD (213 atoms): 1,103 s on 16 vCPUs (AMD EPYC).", "r²SCAN relaxation in our DFT code (213 atoms): 491 s on 16 vCPUs (Intel Xeon).", "r²SCAN single point in our DFT code (213 atoms): 1,406 s on 16 vCPUs (Intel Xeon)."]}